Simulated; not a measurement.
{"formula": "SrGeO3", "space_group": "Pm-3m", "property": "the electronic and static permittivities, Born charges and optical vibrations at Γ", "method": {"name": "the dielectric response, starting from the crystal as relaxed in LDA", "program": "our DFT code", "run_in": "LDA", "as_run": ["Our DFT code calculated the response to a field and the vibrations at Γ by perturbation theory in LDA, for the relaxed crystal."], "by_quantity": ["birefringence: LDA, of the electrons alone, at long wavelengths; in size", "refractive index: LDA, of the electrons alone, at long wavelengths"], "in_general": "Perturbation theory gives the electronic permittivity and, except in most magnets, the Born charges. Where it can't take the ground state's functional, another stands in. Harmonic vibrations give the ions' part. Against measurements, r²SCAN's electronic permittivity was typically 5% off (HSE06's 2%), at worst 31% high or 66% low, and the top frequency 3%. Across 120 crystals, r²SCAN's static permittivity was typically 4% off below 20, and 21% above. Our DFT code gives the electrons' response and force constants. A repeat uses VASP. Our own scripts take slopes where runs give only forces or Berry phases, impose symmetry and sum rules, find the modes, and apply Gonze and Lee's formulas.", "caveats": ["In our tests r²SCAN's ε∞ was 7% above measurement in GaAs, but 29% in Cu₂O, whose band edge has d states."]}, "notes": ["Our DFT code calculated the response to a field and the vibrations at Γ by perturbation theory in LDA, for the relaxed crystal."], "caution": "Some of these results are doubtful; see the notes after them.", "values": {"electronic_permittivity": 4.68, "static_permittivity": 21.1, "refractive_index": 2.163, "birefringence": 0, "lowest_optical_vibration_at_Γ_in_cm⁻¹": 177, "highest_vibration_at_Γ_without_the_longitudinal_shift_in_cm⁻¹": 633, "highest_vibration_at_Γ_with_the_longitudinal_shift_in_cm⁻¹": 761}, "structure": {"cell": {"a": 3.763}, "sites": [["Sr", "1a", 0, 0, 0], ["Ge", "1b", 0.5, 0.5, 0.5], ["O", "3c", 0, 0.5, 0.5]], "relaxed_in": "LDA", "starting_structure": "a measured one from the Crystallography Open Database"}, "notes_on_the_results": {"notes": ["Electronic permittivity ε∞, with the ions held: 4.68. Well below the gap and above the vibrations, the mean gives a refractive index of 2.163. In LDA, whose gaps are usually too narrow, the least direct gap is only 1.33 eV, so the index and the figures that follow from it may be too large. In our tests r²SCAN's ε∞ was 7% above measurement in GaAs, but 29% in Cu₂O, whose band edge has d states.", "Born charges in e, as means over directions: Sr +2.59, Ge +4.51, O −2.37 (principal values −3.62, −1.74 and −1.74).", "Static permittivity, with the ions free and the cell held: 21.1. Of the 16.5 that the ions add to the mean, 11.1 comes from the vibration at 268 cm⁻¹ (kinetic energy 64% O and 36% Ge) and 4.10 from that at 177 cm⁻¹ (58% Sr, 25% Ge and 17% O). The polar vibrations' mean frequency, weighted by what each adds and taken over inverse squares, is 239 cm⁻¹.", "Optical vibrations at Γ, without the longitudinal shift, in cm⁻¹: 177* (×3), 268* (×3), 272 (×3), 633* (×3). Those marked * are infrared-active. The lowest one's kinetic energy is 58% Sr, 25% Ge and 17% O, and the highest one's 96% O. With the field that a long polar wave brings, the highest frequency in any direction is 761 cm⁻¹, and that vibration's kinetic energy is 86% O and 13% Ge."], "on_the_method": {"caveats": ["In LDA, whose gaps are usually too narrow, the least direct gap is only 1.33 eV, so the index and the figures that follow from it may be too large."]}}, "run_times": {"this_calculation": ["Our DFT code, LDA DFPT Γ-point phonons, permittivity and Born charges with their ground state (5 atoms, 500 k-points, 500-point k-mesh for the density and further k-points of its own for the field's response): 20 s on 4 vCPUs (AMD EPYC)."]}}